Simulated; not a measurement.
{"formula": "Cu2HgSiS4", "space_group": "Pmn2_1", "property": "core-level shift in X-ray photoemission", "of": {"line": "Hg 4f", "reference": "mercury, in space group 166"}, "method": {"name": "r²SCAN without spin–orbit coupling, with a core electron taken out of one atom in a supercell of 32 atoms, and the valence electrons relaxed (ΔSCF). Our own script subtracts the reference crystal's result", "program": "VASP 6.6.1, with our DFT code and pydefect 0.10.1 for a charged supercell's images", "known_error": "In our tests on 31 lines of mostly covalent crystals with a gap and no oxygen or halogen, it missed the measured shifts by 0.3 eV on average, usually too high, and by about 0.9 in diamond, AlN and ZnS, while in ionic oxides most shifts were about 1 eV too high."}, "notes": ["The hole leaves the supercell charged. The screening part includes a correction of +0.30 eV for its periodic images, with the electrons' permittivity of 7.6 to 8.5 that our DFT code gives in r²SCAN.", "Counted from the valence band's top, as the known error's measurements of such crystals are too, a shift tells as much of that top as of the atom's charge. Counted from the Fermi level, as most spectra are, the line would lie higher by up to that top's real distance from the conduction band. The top is r²SCAN's, whose error differs between kinds of state, so a small shift between two crystals with unlike tops may be the functional's.", "A positive shift is a higher binding energy than the reference's. The initial-state part is from the level's depth in the ground state, and the screening part is positive where the hole is screened less well than in the reference. Satellites, vibrations and surfaces are left out.", "The level's depth is from the crystal's own cell, and the screening part from two runs of the supercell with the same settings, with the hole and without. There the hole's atom is a species of its own, and the others may have softer PAW files.", "The reference was calculated at its measured structure.", "The remaining notes are on the crystal's structure and ground state.", "r²SCAN puts Cu's and Ag's filled d levels too high, so such a compound's gap is typically 0.6 to 1.1 eV too narrow, and can close."], "values": {"binding_energy_from_the_valence_band_top_eV": 100.22, "binding_energy_shift_eV": 0.32, "initial_state_part_eV": -0.23, "screening_part_eV": 0.55, "counted_from": "the valence band's top", "reference_counted_from": "the Fermi level"}, "structure": {"cell": {"a": 7.611, "b": 6.447, "c": 6.267}, "sites": [["Cu", "4b", 0.2489, 0.1734, 0], ["Hg", "2a", 0, 0.3479, 0.4949], ["Si", "2a", 0, 0.6812, 0.0056], ["S", "2a", 0, 0.3575, 0.0894], ["S", "2a", 0, 0.7117, 0.6648], ["S", "4b", 0.2228, 0.8407, 0.1362]], "relaxed_in": "r²SCAN", "starting_structure": "a calculated one from the Materials Project"}, "ground_state": {"method": "r²SCAN", "program": "our DFT code", "energy_above_hull_meV_per_atom": 0, "magnetic_order": "none"}, "run_times": {"this_property": ["Our DFT code, r²SCAN DFPT permittivity and Born charges with their ground state (16 atoms, 120 k-points, 1,440-point k-mesh for the field's response in a reduced basis): 5.5 min on 16 vCPUs (AMD EPYC).", "pydefect, image-charge correction: 2 s on 4 vCPUs (Intel Xeon).", "Its runs, timed or not, include those on its reference."]}}